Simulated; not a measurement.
{"material": "amorphous SiO₂/largely crystalline HfO₂ with an oxide layer of 50% Tb and 50% Tm", "family": "dipole layers between amorphous silica and largely crystalline hafnia", "design": {"dopant": "Tb", "codopant": "Tm", "share": 50}, "added_cations_1e14_per_cm2": {"Tb": 3.63, "Tm": 3.63}, "method": "Learned potentials made this structure. NEP89 quenched the two films, and PET-MAD relaxed them, and then, with every mass set to 25 u, melted the middle of the stack at 5000 K, held it at 3200 K for 4.5 ps, cooled it to 1400 K in 9 ps and then to 100 K, and relaxed it. r²SCAN in our DFT code at 500 eV (PAW, Γ point, dipole correction) then relaxed it for up to 12 steps, towards 0.12 eV/Å. Atoms tagged 0 stayed where the potentials put them, and those tagged 2 moved as one body. The undoped stacks' and crystalline oxides' values were calculated beforehand in our DFT code, with the same PAW files. A threshold shift is the vacuum step of a blank, which is the same stack with a layer of HfO₂, less this stack's. The learned potential is poor for open 4f shells, so it melted Y in place of Tb, and only the DFT relaxation tells the two apart. There Tb is trivalent, with its 4f electrons held in the core, so their levels are left out of the gap. The learned potential is poor for open 4f shells, so it melted Lu in place of Tm, and only the DFT relaxation tells the two apart. There Tm is trivalent, with its 4f electrons held in the core, so their levels are left out of the gap.", "check_against_measurements": "This method missed its check: for six elements, differences between mean shifts were 0.32 V off, where 0.25 was allowed and predicting no change gives 0.44. That supports a large change's direction, and not its size. The other quantities are unchecked. No measured shift was compared for Tb. No measured shift was compared for Tm.", "limits": "There is no silicon channel, gate metal or fixed charge, and the layer was put at the interface by hand. The potentials have no explicit long-range electrostatics. PET-MAD's energies favour large dipoles more than r²SCAN's do, so it probably exaggerates differences between layers. The slab's free faces can set its gap. The melt's height is fixed by an assumed volume for each oxide, which the added thickness mostly repeats.", "note": "This is one small glass. Its step scatters from glass to glass by 0.6 to 1.2 V, depending on the layer, so only the mean of many is a prediction. A state's shares are as our DFT code divides it among the atoms, and another division would give other shares.", "caution": "Some of these results are doubtful; see the notes after them.", "zero_of_the_shifts": "The blank only adds HfO₂ to HfO₂, which should shift nothing, yet its vacuum step lies 0.26 ± 0.05 V from that of the stack with no layer, for an unknown cause. So the zero of these shifts is unsure by about that much, and those from the blank were mostly more negative than the measured ones.", "threshold_shift_of_all_cells_V": {"mean": -0.295, "standard_error": 0.077, "cells": 128, "mean_from_the_stack_with_no_layer": -0.03}, "r2SCAN": {"vacuum_step_hafnia_less_silica_eV": -2.213, "slab_gap_eV": 3.706, "highest_filled_state_shares": {"O": 0.92, "Si": 0.01, "Hf": 0.04, "Tm": 0.0, "Tb": 0.02}, "lowest_empty_state_shares": {"O": 0.39, "Si": 0.0, "Hf": 0.61, "Tm": 0.0, "Tb": 0.0}, "threshold_shift_V": 0.831, "largest_force_left_eV_per_angstrom": 0.06, "dopants": {"Tb": {"effective_coordination_number": 4.64, "oxygen_bond_angstrom": 2.239, "share_of_its_oxygens_on_Si": 0.28, "share_of_its_oxygens_on_Hf": 0.72}, "Tm": {"effective_coordination_number": 5.16, "oxygen_bond_angstrom": 2.201, "share_of_its_oxygens_on_Si": 0.19, "share_of_its_oxygens_on_Hf": 0.86}}, "Si_O_Si_bridges": 43, "oxygens_on_one_Si": 10, "O_O_bonds": 0}, "structure_from_the_learned_potentials": {"cell_angstrom": [10.5, 10.5, 29.0], "elements": "O O O O O O O O Si O Si O O O Si O Si O O Si O Si O O Si Si Si O O O Si O O O Si O Si O O O Si O O O O O O O O Si Si Si Si O Si O O O O Si O O Si O Si O Si O O O Si Si Hf O O Hf Hf O O O O Hf O O O O O Hf O Hf O O O O Hf O O Hf O Hf O Hf O O O O O O Hf O O O O Hf Hf Hf O Hf O O Hf O O O Hf O Hf O O O Hf Hf O O Hf O Hf O O O Hf O Hf O O Tm O O O O O O Tm O Tb O O Tb O O Tm Tb Tm Tb", "tags": "00101010110110110010100000011110010101010110100010100010111100111010101121212222121221211112112121121212221122221211212211212212212211211112121111111111111111111111", "positions_angstrom": [[5.346, 7.885, 5.375], [6.791, 5.822, 5.776], [6.833, 9.833, 10.213], [0.037, 2.566, 6.591], [6.148, 5.755, 12.175], [3.437, 4.273, 8.01], [8.794, 5.612, 11.889], [1.665, 0.792, 5.623], [3.878, 9.148, 11.032], [6.435, 1.69, 9.98], [1.586, 2.216, 6.385], [7.333, 4.794, 9.878], [0.208, 9.279, 10.503], [2.336, 8.826, 7.122], [7.498, 0.59, 9.451], [1.84, 3.428, 9.904], [7.77, 0.373, 6.224], [4.191, 5.452, 5.752], [7.38, 3.454, 12.191], [1.474, 7.513, 7.598], [5.279, 1.874, 12.328], [8.383, 5.905, 6.045], [7.542, 0.557, 7.82], [5.347, 9.317, 7.572], [9.937, 8.491, 5.835], [5.214, 8.133, 8.686], [2.143, 9.734, 5.76], [0.393, 4.018, 11.827], [7.729, 8.153, 12.06], [3.92, 8.522, 9.55], [10.144, 0.253, 11.07], [5.153, 6.782, 7.771], [8.458, 3.424, 7.911], [3.433, 6.278, 14.285], [2.932, 2.97, 8.825], [4.024, 0.236, 10.881], [5.375, 6.476, 6.174], [2.989, 8.432, 17.753], [8.534, 5.994, 7.67], [2.439, 8.525, 11.614], [9.028, 3.075, 6.413], [7.279, 1.711, 14.225], [9.914, 5.054, 9.602], [8.937, 9.77, 5.925], [0.636, 6.678, 11.425], [9.098, 7.178, 5.299], [3.725, 9.862, 5.32], [1.899, 6.135, 6.818], [8.997, 0.735, 10.013], [8.52, 4.809, 8.781], [6.581, 8.466, 11.057], [2.922, 4.879, 6.579], [5.168, 9.394, 5.943], [10.449, 7.977, 7.29], [4.527, 7.966, 18.145], [0.84, 8.941, 5.056], [6.314, 7.556, 9.74], [2.482, 2.611, 12.529], [9.696, 0.067, 12.585], [1.41, 2.835, 11.363], [6.382, 10.398, 5.51], [2.355, 1.893, 7.772], [1.157, 7.989, 10.613], [4.148, 2.49, 9.754], [6.455, 2.656, 13.234], [8.192, 1.866, 5.716], [4.997, 1.555, 10.738], [2.261, 3.598, 5.788], [1.603, 7.384, 9.195], [8.988, 4.465, 5.561], [10.21, 5.319, 11.185], [7.348, 4.945, 11.516], [3.914, 2.439, 23.518], [7.536, 9.391, 15.364], [2.625, 4.192, 23.888], [10.343, 0.773, 18.328], [1.249, 4.191, 22.419], [0.127, 9.441, 22.122], [7.906, 5.934, 21.928], [7.901, 9.436, 21.927], [3.936, 4.002, 19.305], [3.911, 9.439, 23.519], [3.17, 0.581, 18.423], [5.38, 5.94, 22.121], [5.065, 7.689, 23.94], [6.656, 4.316, 20.236], [2.653, 9.439, 21.936], [2.855, 5.472, 16.028], [9.428, 1.258, 16.663], [9.704, 6.005, 15.192], [1.928, 5.67, 18.104], [7.871, 7.688, 23.88], [4.77, 5.148, 16.351], [7.252, 6.09, 18.037], [1.248, 7.692, 22.42], [4.856, 9.088, 19.317], [2.62, 0.689, 23.89], [2.519, 9.555, 19.633], [8.866, 0.884, 19.556], [3.917, 5.939, 23.516], [10.218, 4.64, 16.783], [6.5, 4.19, 22.414], [6.73, 2.593, 17.943], [10.312, 7.692, 23.944], [5.067, 4.19, 23.941], [2.623, 7.692, 23.892], [9.998, 6.352, 19.163], [10.303, 7.509, 13.964], [9.16, 9.439, 23.511], [2.657, 5.943, 21.935], [0.129, 2.441, 22.122], [5.376, 9.441, 22.124], [0.754, 9.453, 18.326], [9.161, 2.44, 23.512], [2.962, 5.698, 19.874], [3.197, 10.47, 16.339], [5.063, 0.69, 23.943], [0.198, 4.403, 18.658], [7.87, 0.692, 23.876], [10.31, 0.69, 23.94], [7.48, 7.881, 16.678], [2.82, 9.195, 14.929], [7.872, 4.192, 23.889], [7.0, 7.6, 20.32], [6.493, 0.691, 22.411], [7.903, 2.448, 21.928], [7.574, 2.434, 19.73], [0.132, 5.942, 22.127], [10.314, 4.188, 23.942], [5.431, 8.01, 16.839], [1.246, 0.691, 22.418], [9.161, 5.938, 23.514], [1.38, 0.608, 20.296], [9.494, 7.58, 16.865], [6.495, 7.691, 22.41], [7.684, 6.517, 15.112], [0.724, 7.465, 17.846], [9.029, 3.924, 19.572], [1.286, 6.829, 15.925], [2.655, 2.437, 21.937], [6.862, 9.522, 19.78], [5.377, 2.441, 22.123], [8.089, 5.882, 19.801], [7.509, 9.523, 17.992], [4.769, 0.939, 15.705], [2.649, 2.338, 19.653], [0.779, 1.384, 10.988], [2.295, 3.784, 15.357], [0.914, 2.499, 18.276], [5.445, 3.61, 14.125], [9.877, 4.328, 14.308], [1.98, 1.26, 15.559], [1.946, 7.748, 13.876], [5.14, 8.608, 11.89], [7.053, 0.906, 16.177], [4.523, 6.527, 18.892], [6.332, 0.864, 20.336], [8.77, 8.993, 13.619], [1.866, 7.613, 20.07], [1.496, 4.239, 20.304], [5.675, 4.539, 18.123], [5.633, 5.809, 14.232], [3.554, 2.374, 14.275], [0.238, 2.802, 15.502]]}, "structure_after_r2SCAN": {"cell_angstrom": [10.5, 10.5, 29.0], "elements": "O O O O O O O O Si O Si O O O Si O Si O O Si O Si O O Si Si Si O O O Si O O O Si O Si O O O Si O O O O O O O O Si Si Si Si O Si O O O O Si O O Si O Si O Si O O O Si Si Hf O O Hf Hf O O O O Hf O O O O O Hf O Hf O O O O Hf O O Hf O Hf O Hf O O O O O O Hf O O O O Hf Hf Hf O Hf O O Hf O O O Hf O Hf O O O Hf Hf O O Hf O Hf O O O Hf O Hf O O Tm O O O O O O Tm O Tb O O Tb O O Tm Tb Tm Tb", "tags": "00101010110110110010100000011110010101010110100010100010111100111010101121212222121221211112112121121212221122221211212211212212212211211112121111111111111111111111", "positions_angstrom": [[5.346, 7.885, 5.375], [6.791, 5.822, 5.776], [7.016, 9.889, 10.358], [0.037, 2.566, 6.591], [6.066, 5.788, 12.07], [3.437, 4.273, 8.01], [8.728, 5.684, 11.823], [1.665, 0.792, 5.623], [3.851, 9.163, 10.996], [6.432, 1.683, 9.958], [1.586, 2.216, 6.385], [7.296, 4.811, 9.829], [0.147, 9.286, 10.515], [2.336, 8.826, 7.122], [7.542, 0.622, 9.445], [1.845, 3.5, 9.884], [7.77, 0.373, 6.224], [4.191, 5.452, 5.752], [7.355, 3.518, 12.146], [1.474, 7.513, 7.598], [5.244, 1.943, 12.307], [8.383, 5.905, 6.045], [7.542, 0.557, 7.82], [5.347, 9.317, 7.572], [9.937, 8.491, 5.835], [5.214, 8.133, 8.686], [2.143, 9.734, 5.76], [0.275, 3.966, 11.779], [7.617, 8.153, 12.217], [3.906, 8.507, 9.534], [10.178, 0.33, 10.972], [5.153, 6.782, 7.771], [8.458, 3.424, 7.911], [3.315, 6.496, 14.228], [2.932, 2.97, 8.825], [4.046, 0.244, 10.852], [5.375, 6.476, 6.174], [2.781, 8.649, 17.654], [8.534, 5.994, 7.67], [2.397, 8.573, 11.568], [9.028, 3.075, 6.413], [7.238, 1.816, 14.178], [9.908, 5.075, 9.595], [8.937, 9.77, 5.925], [0.605, 6.69, 11.449], [9.098, 7.178, 5.299], [3.725, 9.862, 5.32], [1.899, 6.135, 6.818], [9.073, 0.852, 9.897], [8.52, 4.809, 8.781], [6.584, 8.511, 11.1], [2.922, 4.879, 6.579], [5.168, 9.394, 5.943], [10.449, 7.977, 7.29], [4.31, 8.194, 18.06], [0.84, 8.941, 5.056], [6.351, 7.659, 9.738], [2.422, 2.715, 12.51], [9.674, 0.292, 12.478], [1.384, 2.867, 11.304], [6.382, 10.398, 5.51], [2.355, 1.893, 7.772], [1.107, 7.996, 10.602], [4.138, 2.5, 9.757], [6.405, 2.756, 13.187], [8.192, 1.866, 5.716], [5.0, 1.574, 10.722], [2.261, 3.598, 5.788], [1.574, 7.387, 9.2], [8.988, 4.465, 5.561], [10.16, 5.332, 11.183], [7.296, 4.995, 11.452], [3.794, 2.684, 23.466], [7.38, 9.625, 15.371], [2.505, 4.437, 23.836], [10.283, 1.048, 18.173], [1.129, 4.436, 22.366], [0.007, 9.686, 22.069], [7.786, 6.179, 21.875], [7.781, 9.681, 21.875], [3.809, 4.251, 19.274], [3.791, 9.684, 23.466], [2.965, 0.797, 18.332], [5.26, 6.185, 22.068], [4.945, 7.934, 23.887], [6.534, 4.571, 20.184], [2.533, 9.684, 21.883], [2.73, 5.698, 15.955], [9.323, 1.504, 16.54], [9.554, 6.298, 15.123], [1.777, 5.896, 18.028], [7.751, 7.932, 23.827], [4.636, 5.336, 16.273], [7.11, 6.347, 18.012], [1.128, 7.937, 22.368], [4.593, 9.304, 19.269], [2.5, 0.934, 23.837], [2.33, 9.784, 19.574], [8.891, 1.3, 19.438], [3.797, 6.184, 23.464], [10.01, 4.874, 16.706], [6.38, 4.435, 22.361], [6.629, 2.86, 17.901], [10.192, 7.936, 23.891], [4.947, 4.434, 23.888], [2.503, 7.937, 23.839], [9.864, 6.61, 19.089], [10.132, 7.834, 13.924], [9.04, 9.684, 23.458], [2.537, 6.188, 21.882], [0.009, 2.686, 22.07], [5.256, 9.686, 22.071], [0.572, 9.671, 18.31], [9.041, 2.685, 23.459], [2.798, 5.934, 19.814], [3.069, 10.666, 16.258], [4.943, 0.935, 23.89], [0.054, 4.654, 18.564], [7.75, 0.937, 23.824], [10.19, 0.935, 23.888], [7.318, 8.107, 16.638], [2.707, 9.417, 14.823], [7.752, 4.437, 23.836], [6.822, 7.827, 20.285], [6.373, 0.936, 22.358], [7.783, 2.693, 21.875], [7.497, 2.694, 19.675], [0.012, 6.187, 22.075], [10.194, 4.433, 23.89], [5.256, 8.292, 16.796], [1.126, 0.936, 22.366], [9.041, 6.183, 23.461], [1.273, 0.865, 20.259], [9.344, 7.867, 16.798], [6.375, 7.936, 22.358], [7.509, 6.717, 15.117], [0.567, 7.707, 17.763], [8.914, 4.215, 19.546], [1.128, 7.037, 15.839], [2.535, 2.682, 21.884], [6.567, 9.716, 19.729], [5.257, 2.686, 22.07], [7.968, 6.131, 19.756], [7.326, 9.763, 18.002], [4.649, 1.158, 15.675], [2.518, 2.581, 19.582], [0.903, 1.367, 10.88], [2.187, 4.01, 15.289], [0.822, 2.785, 18.165], [5.419, 3.755, 14.062], [9.861, 4.683, 14.179], [1.868, 1.478, 15.518], [1.79, 7.949, 13.811], [5.102, 8.631, 11.87], [6.933, 1.142, 16.184], [4.347, 6.757, 18.797], [6.277, 1.102, 20.281], [8.628, 9.347, 13.593], [1.732, 7.839, 20.028], [1.353, 4.476, 20.241], [5.545, 4.792, 18.082], [5.523, 5.997, 14.117], [3.487, 2.58, 14.261], [0.118, 3.074, 15.366]]}, "notes_on_the_results": {"known_limit": "Where our DFT code holds a lanthanide's 4f shell in the core, it uses pslibrary's PAW files with an added f projector. That projector was set by agreement with VASP, so a repeat in VASP isn't wholly independent. "}, "run_times": ["melt and quench of 2 cells with the learned potential PET-MAD, 64 runs (164 atoms): 1,967 to 5,433 s each on 4 vCPUs (AMD EPYC, Intel Xeon).", "r²SCAN relaxation in our DFT code, 128 runs (164 atoms): 155 to 978 s each on 16 vCPUs (AMD EPYC, Intel Xeon).", "HSE06 single point in our DFT code, 4 runs (164 atoms): 608 to 1,750 s each on 16 vCPUs (AMD EPYC, Intel Xeon)."]}